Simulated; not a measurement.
{"formula": "CaB2S4", "space_group": "Cccm", "property": "Seebeck coefficient against doping and temperature", "of": {"carriers": "electrons"}, "method": {"name": "Boltzmann equation at a constant relaxation time, on r²SCAN's bands with spin–orbit coupling", "program": "The DFT code and BoltzTraP2 26.3.1", "known_error": "In our only tests with gaps over 1 eV in r²SCAN, on three oxides and TiCoSb, whose gaps reach 2.2 eV, it fell short of all 14 measured coefficients, typically by a third. Our checks add no k-points between the lines that a note describes, so a value can occasionally be off by several times what they show, above all where many bands cross near an edge, as in a supercell."}, "notes": ["Each mass is that of one parabolic band with as many electrons and the same conductivity or Seebeck coefficient.", "The values without an axis are for grains of all orientations side by side.", "While one sign of carrier conducts, the coefficient depends on how the relaxation time changes with energy, and not on its length. The second set of values has scattering in proportion to the density of states, which in doped crystals missed measurements by more, nearly always falling short, and sometimes had the wrong sign.", "The highest power factor is sought among the dopings of 10¹⁷ to 10²¹ per cm³ that give the coefficient the carriers' own sign, and leave the Fermi level within 0.5 eV of the gap.", "Doping only moves the Fermi level in the static crystal's bands, which is crude at 10²¹ per cm³. Phonon drag and polarons are left out, and whether the crystal can be so doped or so heated isn't calculated.", "The remaining notes are on the crystal's structure and ground state.", "The gap in r²SCAN is typically 20 to 30% too narrow, by our tests."], "values": {"net_doping_per_cm3": [1e+18, 1e+19, 1e+20, 1e+21], "seebeck_coefficient_microvolt_per_K": {"300 K": [-427, -234, -80, null], "600 K": [-516, -320, -141, null], "900 K": [-569, -372, -185, null]}, "seebeck_coefficient_with_scattering_by_density_of_states_microvolt_per_K": {"300 K": [-382, -193, -54, null], "600 K": [-470, -274, -102, null], "900 K": [-520, -323, -139, null]}, "seebeck_coefficient_by_axis_microvolt_per_K": {"a": {"300 K": [null, null, -80, null], "600 K": [-517, -321, -141, null], "900 K": [-570, -372, -185, null]}, "b": {"300 K": [-427, -234, -80, null], "600 K": [-517, -321, -141, null], "900 K": [-570, -373, -186, null]}, "c": {"300 K": [null, null, -80, null], "600 K": [-516, -319, -140, null], "900 K": [-568, -371, -184, null]}}, "conductivity_over_relaxation_time_1e18_per_ohm_m_s": {"300 K": [0.047, 0.47, 4.5, null], "600 K": [0.046, 0.46, 4.4, null], "900 K": [0.044, 0.44, 4.3, null]}, "conductivity_over_relaxation_time_by_axis_1e18_per_ohm_m_s": {"a": {"300 K": [null, null, 3.9, null], "600 K": [0.04, 0.4, 3.9, null], "900 K": [0.038, 0.38, 3.8, null]}, "b": {"300 K": [0.047, 0.47, 4.6, null], "600 K": [0.046, 0.46, 4.5, null], "900 K": [0.045, 0.44, 4.4, null]}, "c": {"300 K": [null, null, 5.1, null], "600 K": [0.051, 0.51, 5.0, null], "900 K": [0.05, 0.49, 4.8, null]}}, "fermi_level_above_the_conduction_band_bottom_eV": {"300 K": [-0.06, 0.0, 0.12, null], "600 K": [-0.18, -0.06, 0.11, null], "900 K": [-0.32, -0.14, 0.08, null]}, "conductivity_mass_in_electron_masses": {"300 K": [0.6, 0.6, 0.62, null], "600 K": [0.62, 0.62, 0.63, null], "900 K": [0.64, 0.64, 0.65, null]}, "seebeck_mass_in_electron_masses": {"300 K": [0.6, 0.6, 0.6, null], "600 K": [0.6, 0.6, 0.6, null], "900 K": [0.6, 0.6, 0.6, null]}, "highest_power_factor_over_relaxation_time_1e10_W_per_m_K2_s": {"300 K": 3.2, "600 K": 8.8, "900 K": 15}, "doping_at_that_power_factor_per_cm3": {"300 K": 4e+19, "600 K": 1e+20, "900 K": 2e+20}, "seebeck_coefficient_at_that_power_factor_microvolt_per_K": {"300 K": -135, "600 K": -136, "900 K": -141}, "gap_of_these_bands_eV": 2.5}, "structure": {"cell": {"a": 5.179, "b": 9.852, "c": 9.879}, "sites": [["Ca", "4a", 0, 0, 0.25], ["B", "8l", 0.0004, 0.2549, 0], ["S", "8k", 0.25, 0.25, 0.1454], ["S", "8l", 0.2427, 0.8955, 0]], "relaxed_in": "r²SCAN", "starting_structure": "a guess, made by putting other elements into another crystal's structure, and relaxing or resizing it with learned potentials"}, "ground_state": {"method": "r²SCAN", "program": "dft", "energy_above_hull_meV_per_atom": 0, "magnetic_order": "none"}, "notes_on_the_results": {"notes": ["The bands have a gap of 2.50 eV, against a gap of 2.50 eV without spin–orbit coupling.", "Within 0.3 eV of their bottom, the conduction bands have minima at the zone-boundary point k = (0, 1, 0) (one valley). Here k is in the reciprocal axes of the conventional cell. Valleys with a barrier of under 15 meV between them count as one. Where two bands cross, the interpolation can make the crossing look like a valley.", "The sums count the calculated bands' states within 1.2 eV of the band edges, with BoltzTraP2's limit on the Fermi function's argument (fd._FD_XMAX) set to 60. For the second set, our script finds the mean squared velocity at each energy in bins of 0.005 meV, on up to eight randomly shifted k-meshes.", "BoltzTraP2 interpolated the bands from 705 k-points that symmetry leaves distinct, and misses further points near the edges by about 1 meV. The crystal's lattice planes lie up to 9.9 Å apart, so each k-point near a band edge was put on a line of 12 across the zone, at right angles to those planes. As a check, the sums were repeated with lines of half as many, and with a Fourier series that is smoother from one line to the next, each time with other random shifts. That changes the given tables of Seebeck coefficients and conductivities by 5% or less, with a coefficient's size taken as at least 86 μV/K and at most 500. Any that it changes by over 5%, or doesn't give, is null, as is an axis's coefficient wherever its conductivity is. So is any mass or power factor that rests on one, or itself changes by over 10%, or whose best doping isn't settled.", "A Seebeck coefficient is also null where the Fermi level would lie over 0.5 eV beyond the gap, which wasn't calculated."]}, "run_times": {"this_property": ["r²SCAN+SOC single point with band energies, 3 runs (14 atoms, 48 k-points): from 15 s (bands at 40 k-points) to 36 s (bands at 151 k-points) on 16 vCPUs (AMD EPYC), summing to 77 s.", "r²SCAN+SOC single point with band energies, 2 runs (14 atoms, 48 k-points, bands at 216 k-points): 55 to 59 s each on 16 vCPUs (Intel Xeon).", "BoltzTraP2, band interpolation and Boltzmann transport, 3 runs (14 atoms, 9 bands): from 11 s to 12 s (both of those: 705 irreducible k-points) on 4 vCPUs (AMD EPYC), summing to 34 s.", "BoltzTraP2, band interpolation and search for valleys (14 atoms, 9 bands, 279 irreducible k-points): 2 s on 4 vCPUs (AMD EPYC).", "Together these used 53 vCPU-minutes."]}}